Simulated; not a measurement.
{"formula": "Sr4Au", "space_group": "Pm-3m", "property": "relaxed structure and formation energy", "method": {"name": "r²SCAN", "program": "dft", "known_error": "On alloys and other crystals with few anions or none in our tests, it missed measured formation enthalpies by 0.05 eV per atom and volumes by 1.5% on average. Its competing phases and elements may have used any of our builds. Put on one zero, their energies agreed within 0.13 meV per atom in nine of ten, but about one magnetic run in fifty ended in another state."}, "notes": ["A learned potential took the relaxation's first steps, and DFT finished it. No distortion of lower symmetry was looked for, except any that an order of spins or orbitals brings, so the crystal may be unstable against one.", "The values with spin–orbit coupling rest on a further run, with no atom moved. All the others leave it out.", "The hull is built from a list of measured and predicted phases of these elements, in the same method. Most of those were relaxed by a learned potential and then loosely by DFT, which in a few left the potential's cell as it was.", "In our tests the cohesive energies of 22 transition metals missed by 0.4 eV per atom on average, and a compound carries its elements' errors in proportion.", "The states at the Fermi level are averaged over about 0.1 eV.", "A label such as Sr1 counts that element's sites, in the structure's order.", "The formation energy is relative to fcc Sr (ferromagnetic in r²SCAN, unlike the real metal; the moments lower that metal by about 8 meV per Sr atom) and fcc Au.", "Our list of phases has no other structure of this formula, so none was compared."], "structure": {"cell": {"a": 6.208}, "sites": [["Sr", "1a", 0, 0, 0], ["Sr", "3c", 0, 0.5, 0.5], ["Au", "1b", 0.5, 0.5, 0.5]], "relaxed_in": "r²SCAN", "before_relaxation": {"source": "a calculated one from the Alexandria database", "space_group": "Pm-3m", "cell": {"a": 6.203}, "sites": [["Sr", "1a", 0, 0, 0], ["Sr", "3c", 0, 0.5, 0.5], ["Au", "1b", 0.5, 0.5, 0.5]]}}, "values": {"formation_energy_eV_per_atom": -0.351, "energy_above_hull_meV_per_atom": 8, "cohesive_energy_eV_per_atom": 2.47, "band_gap_eV": 0.0, "states_at_fermi_level_per_eV_per_atom": 0.71, "unenhanced_sommerfeld_coefficient_mJ_per_K2_per_mol_of_atoms": 1.68, "density_g_per_cm3": 3.8, "volume_Å3_per_atom": 47.86, "magnetic_order": "none", "list_of_orders": [{"order": "parallel spins", "energy_meV_per_magnetic_atom": 0}, {"order": "no moments", "energy_meV_per_magnetic_atom": 17.2}], "formation_energy_with_spin_orbit_eV_per_atom": -0.353, "band_gap_with_spin_orbit_eV": 0.0, "states_at_fermi_level_with_spin_orbit_per_eV_per_atom": 0.74, "dimensions_of_bonding": 3, "is_polar": false, "nearest_neighbours_Å": {"Sr–Au": 3.1, "Sr–Sr": 4.39}, "neighbours": {"Sr1": "12 Sr at 4.39 Å [cuboctahedron]", "Sr2": "2 Au at 3.10 Å (180° apart) and 12 Sr at 4.39 Å", "Au": "6 Sr at 3.10 Å [octahedron]"}, "lowest_mixture_of_other_formulas": [{"formula": "Sr5Au2", "space_group": "C2/c", "share_of_atoms": 0.7, "formation_energy_eV_per_atom": -0.513, "structure_is_by_analogy": true}, {"formula": "Sr", "share_of_atoms": 0.3}], "energy_above_that_mixture_meV_per_atom": 8}, "notes_on_the_results": {"notes": ["The relaxed crystal is itself among the listed phases, one from Alexandria.", "This is the lowest state found from four collinear starts. The list's distances and energies, per magnetic atom, are from rougher runs with fewer k-points, on the structure relaxed from parallel spins. With the two compared states relaxed and with the full k-points, this state lies 0.2 meV per magnetic atom below the state without moments. The atoms that count as magnetic here are 1/4 of the Sr."]}, "run_times": {"relaxation_and_ground_state": ["The learned potential PET-MAD, first guess at the structure, which DFT may not use (5 atoms): 15 s on 4 vCPUs (AMD EPYC).", "r²SCAN single point, 6 runs: from 7 s (5 atoms, 128 k-points, light settings) to 42 s (10 atoms, 64 k-points, spin-polarised, light settings) on 4 vCPUs (AMD EPYC), summing to 96 s.", "r²SCAN relaxation, 2 runs (5 atoms): 12 s (500 k-points, 4 steps) and 26 s (256 k-points, spin-polarised, 2 steps) on 4 vCPUs (AMD EPYC).", "r²SCAN relaxation, 2 runs (5 atoms, 500 k-points, spin-polarised, 4 steps): 13 to 18 s each on 16 vCPUs (AMD EPYC).", "r²SCAN single point with band energies (5 atoms, 256 k-points, bands at 44 k-points): 12 s on 4 vCPUs (AMD EPYC).", "r²SCAN single point with density of states (5 atoms, 5×5×5 k-mesh, 10×10×10 k-mesh for the density of states): 12 s on 4 vCPUs (AMD EPYC).", "r²SCAN+SOC single point with density of states (5 atoms, 5×5×5 k-mesh, 10×10×10 k-mesh for the density of states): 13 s on 16 vCPUs (AMD EPYC).", "Together these used 23 vCPU-minutes."]}}